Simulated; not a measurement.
{"formula": "FePd6Ga", "space_group": "P4/mmm", "property": "orbital make-up of the electronic states", "method": {"name": "r²SCAN, with Löwdin's projections of the states", "program": "our DFT code", "known_error": "In our tests on 61 crystals, our DFT code and VASP agreed within 0.05 eV on a centre and 1 point on a share nine times in ten, but another choice of orbitals often changes a share by 10 to 60% of itself, and typically moves a centre by 0.1 eV, or by 0.3 for an early metal's d and 0.7 for a metal's p."}, "notes": ["Our DFT code projects the states on free atoms' orbitals, made orthogonal by Löwdin's method, and our own script averages over energy, so counts and shares are approximate.", "A shell's centre is the mean energy of the middle 80% of its filled states, over all its element's atoms, and its marks are the means around their 10% and 90% points. Its count includes its share of the bonds, so a formally empty shell has one too.", "Energies are from the Fermi level, and states are counted down to −12 eV, or −17 for Ga 4s and Ga 4p. A shell may have gaps between its marks, so its centre is a mean and needn't be a level. Weight in a distant band can pull a mark far out, and the centre too.", "Densities of states are of both spins, and are converged to about 5%, except beside narrow peaks and in dips. Those at the Fermi level are averaged over about 0.1 eV, so beside a steep edge they take in its tail.", "The rest of the states lies in shells that aren't named, such as most elements' outer s, or in no orbital, as between the atoms. Most metals' empty p shells aren't projected on, so their neighbours' counts and shares take in part of that weight.", "The remaining notes are on the crystal's structure and ground state.", "r²SCAN puts the magnetic metals Cr, Fe and Co too low in energy beside many of their compounds, so one that has been made can seem unstable, most of all where that element is among its competing phases.", "r²SCAN can give a metal moments that are too large, or that the real one lacks, and can choose the wrong order."], "values": {"filled_shells": {"Fe 3d": {"electrons_per_atom": 6.3, "centre_eV": -4.08, "lower_mark_eV": -5.5, "upper_mark_eV": -1.3}, "Pd 4d": {"electrons_per_atom": 9.3, "centre_eV": -2.84, "lower_mark_eV": -4.9, "upper_mark_eV": -0.9}, "Ga 4s": {"electrons_per_atom": 1.2, "centre_eV": -6.53, "lower_mark_eV": -8.5, "upper_mark_eV": -0.8}, "Ga 4p": {"electrons_per_atom": 2.0, "centre_eV": -3.9, "lower_mark_eV": -5.9, "upper_mark_eV": -1.2}}, "states_at_the_fermi_level_per_eV_per_atom": 0.67, "mean_states_per_eV_per_atom_in_ranges_from_the_fermi_level": {"−1.5 to 0 eV": 1.14, "−0.3 to 0 eV": 0.86, "0 to 0.3 eV": 0.48, "0 to 1.5 eV": 0.57}, "shares_at_the_fermi_level_percent": {"Pd 4d": 72, "Fe 3d": 8, "Ga 4p": 3, "Ga 4s": 2, "the rest": 14}, "states_at_the_fermi_level_per_eV_per_atom_of_its_element": {"Fe 3d": 0.45, "Pd 4d": 0.64, "Ga 4s": 0.13, "Ga 4p": 0.16}}, "structure": {"cell": {"a": 3.887, "c": 7.687}, "sites": [["Fe", "1a", 0, 0, 0], ["Pd", "1c", 0.5, 0.5, 0], ["Pd", "1d", 0.5, 0.5, 0.5], ["Pd", "4i", 0, 0.5, 0.2475], ["Ga", "1b", 0, 0, 0.5]], "relaxed_in": "r²SCAN", "starting_structure": "a calculated one from the Alexandria database"}, "ground_state": {"method": "r²SCAN", "program": "our DFT code", "energy_above_hull_meV_per_atom": 35, "magnetic_order": "ferromagnetic"}, "notes_on_the_results": {"notes": ["Within 1.5 eV of the Fermi level the density of states, per eV and atom and averaged over about 0.1 eV, is highest (2.14) at the lower end of that range. Within 1.5 eV of the Fermi level it is lowest (0.33) at the upper end of that range."]}, "run_times": {"this_property": ["Our DFT code, r²SCAN single point with density of states (8 atoms, 405 k-points, 2,601-point k-mesh for the density of states, spin-polarised): 30 s on 16 vCPUs (AMD EPYC)."]}}